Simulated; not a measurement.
{"formula": "Ge2TeSe", "space_group": "Pmc2_1", "property": "lattice thermal conductivity", "of": {"temperature_K": 300}, "method": {"name": "the phonons' Boltzmann equation with three-phonon, four-phonon and isotope scattering, and wave-like tunnelling between branches, on forces from r²SCAN+rVV10", "program": "The DFT code, phono3py 4.13 and FourPhonon 1.3, with our own scripts for the force constants", "known_error": "In our test of r²SCAN near 300 K on 44 crystals that are bonded in three dimensions, it lay typically 13% above single crystals' measured values and 50% above polycrystals', and one in ten was off by a factor of 2."}, "notes": ["Te and Se are ordered here on sites with like surroundings, over which a real sample may mix them at random. The conductivity is the ordered model's. Scattering by disorder is left out, so the disordered alloy's may be several times lower, above all where it mixes unlike masses.", "The conductivity is a mean over directions, for the perfect lattice as it is at 0 K, whether or not that survives to this temperature.", "The force constants were fitted to the forces in 178 randomly displaced supercells, with Born charges found by perturbation theory with r²SCAN.", "The strongest bonds set the cubic forces' share, which says little of a loosely held atom.", "The carriers' medians are weighted by the heat that each mode carries, and that of the free path needn't be the product of the other two. These medians follow whichever modes still carry the heat, so more scattering can raise them.", "The carriers' speed along a direction is only its part that way, and the figures that name no direction are of the mean.", "Branches are counted from the lowest at each wavevector.", "The phonons' mesh has 1,275 wavevectors, and a listed mode's share of the heat is that of all its equivalent wavevectors together. The modes nearest Γ also stand for the longer waves that the mesh misses, so their shares, and those of the lowest frequencies, depend on the mesh.", "Tunnelling between branches is in the conductivity, and is left out of the shares of the heat and of the medians.", "The grains' walls are taken to scatter every phonon. The values by axis within one grain have the bulk crystal's tunnelling.", "An element's sites are numbered in the order in which the structure lists them.", "Wavevectors q are in the reciprocal axes of the conventional cell.", "The values leave out spin–orbit coupling."], "caution": "The crystal's structure or ground state is in some doubt; see the notes after the results.", "values": {"conductivity_W_per_m_K": 2.0, "conductivity_by_axis_W_per_m_K": {"a": 2.9, "b": 2.0, "c": 0.98}, "isotopically_pure_conductivity_W_per_m_K": 2.0, "conductivity_in_100_nm_grains_W_per_m_K": 1.8, "conductivity_by_axis_within_one_100_nm_grain_W_per_m_K": {"a": 2.6, "b": 1.8, "c": 0.9}, "frequency_below_which_heat_is_carried_in_100_nm_grains_cm-1": {"50%": 62, "90%": 121}, "percent_of_heat_by_the_lowest_three_branches_in_100_nm_grains": 38, "lattice_thermal_diffusivity_mm2_per_s": 1.2, "isochoric_heat_capacity_MJ_per_m3_K": 1.59, "heat_carriers": {"median_free_path_nm": 6.3, "median_speed_km_per_s": 1.6, "median_lifetime_ps": 3.6, "percent_of_heat_capacity_that_carries_half_the_heat": 7.0}, "heat_carriers_along_the_best_direction": {"median_speed_km_per_s": 1.5, "median_lifetime_ps": 3.6, "percent_of_heat_capacity_that_carries_half_the_heat": 4.3}, "heat_carriers_along_the_worst_direction": {"median_speed_km_per_s": 1.2, "median_lifetime_ps": 4.8, "percent_of_heat_capacity_that_carries_half_the_heat": 1.5}, "frequency_below_which_heat_is_carried_cm-1": {"50%": 59, "90%": 118}, "percent_of_heat_by_frequency_cm-1": {"0 to 20": 8, "20 to 40": 19, "40 to 60": 24, "60 to 80": 19, "80 to 100": 12, "100 to 120": 9, "120 to 140": 4, "140 to 160": 2, "over 160": 3}, "percent_of_heat_by_branch": {"1": 18, "2": 13, "3": 11, "4": 8, "5": 6, "6": 3, "7 to 24": 41}, "modes_that_carry_the_most_heat": [{"branch": 1, "at": "q = (0, 1/15, 0)", "equivalent_wavevectors": 2, "frequency_cm-1": 8, "speed_km_per_s": 1.6, "lifetime_ps": 120, "percent_of_heat": 1.1}, {"branch": 3, "at": "q = (1/17, 0, 0)", "equivalent_wavevectors": 2, "frequency_cm-1": 18, "speed_km_per_s": 3.7, "lifetime_ps": 22, "percent_of_heat": 1.0}, {"branch": 4, "at": "q = (1/17, 1/15, 1/5)", "equivalent_wavevectors": 8, "frequency_cm-1": 31, "speed_km_per_s": 3.5, "lifetime_ps": 5.6, "percent_of_heat": 0.8}, {"branch": 3, "at": "q = (0, 1/15, 1/5)", "equivalent_wavevectors": 4, "frequency_cm-1": 23, "speed_km_per_s": 3.1, "lifetime_ps": 11, "percent_of_heat": 0.7}, {"branch": 1, "at": "q = (1/17, 0, 0)", "equivalent_wavevectors": 2, "frequency_cm-1": 8, "speed_km_per_s": 1.6, "lifetime_ps": 78, "percent_of_heat": 0.6}, {"branch": 2, "at": "q = (2/17, 1/15, 1/5)", "equivalent_wavevectors": 8, "frequency_cm-1": 26, "speed_km_per_s": 2.6, "lifetime_ps": 9.4, "percent_of_heat": 0.6}, {"branch": 2, "at": "q = (1/17, 1/15, 1/5)", "equivalent_wavevectors": 8, "frequency_cm-1": 22, "speed_km_per_s": 2.5, "lifetime_ps": 7.8, "percent_of_heat": 0.5}, {"branch": 2, "at": "q = (1/17, 2/15, 1/5)", "equivalent_wavevectors": 8, "frequency_cm-1": 27, "speed_km_per_s": 2.5, "lifetime_ps": 8.4, "percent_of_heat": 0.5}], "heat_capacity_weighted_anharmonic_linewidth_percent_of_frequency": 3.6, "cubic_forces_at_classical_thermal_displacements_percent_of_harmonic": 23, "four_phonon_percent_of_heat_carrying_phonons_scattering": 11, "tunnelling_percent_of_conductivity": 8}, "measured": ["Measured on Ge2TeSe (alloy, R3m): thermal conductivity 1 W/(m K) (300 K, less the electrons' part)."], "structure": {"cell": {"a": 4.072, "b": 4.213, "c": 11.829}, "sites": [["Ge", "2a", 0, 0.0604, 0], ["Ge", "2b", 0.5, 0.4622, 0.2355], ["Te", "2a", 0, 0.0589, 0.7636], ["Se", "2b", 0.5, 0.4644, 0.0196]], "relaxed_in": "r²SCAN+rVV10", "starting_structure": "a calculated one from the Alexandria database"}, "ground_state": {"method": "r²SCAN+rVV10", "program": "dft", "energy_above_hull_meV_per_atom": 66, "magnetic_order": "none"}, "notes_on_the_results": {"notes": ["The conductivity would be 15% higher without four-phonon scattering, and 8% lower in the relaxation-time approximation.", "Our own correction for the longest sound waves, which phono3py's mesh samples poorly, gives 4% of the conductivity.", "Tunnelling isn't calculated again for the mean values without four-phonon scattering, with one isotope of each element and in grains, but is held at 0.15 W/(m K).", "By the fitted force constants, the lowest optical mode at Γ is 24 cm⁻¹, moving the atoms mostly along b, with 54% of its kinetic energy on Ge (37% on Ge2 and 17% on Ge1), 28% on Se and 18% on Te; and the lowest mode of the waves that double the cell, at q = (0, 0, 1/2), is 15 cm⁻¹, moving the atoms mostly along b, with 47% of its kinetic energy on Ge (27% on Ge2 and 20% on Ge1), 28% on Te and 25% on Se. Under 40 cm⁻¹ the fit can be off by tens of cm⁻¹, and can hide a weak instability.", "A separate calculation of its harmonic spectrum, by frozen waves, found no imaginary mode at its own wavevectors.", "The remaining notes are on the crystal's structure and ground state.", "In r²SCAN+rVV10, a gap as narrow as this crystal's is often half the real one, or less."]}, "run_times": {"this_property": ["Drawing of randomly displaced supercells: 2 s on 4 vCPUs (AMD EPYC).", "r²SCAN+rVV10 single point, 182 runs: from 17 s (24 atoms, 30 k-points) to 2.5 min (40 atoms, 54 k-points) on 16 vCPUs, summing to 2.8 h.", "r²SCAN DFPT permittivity and Born charges with their ground state (8 atoms, 196 k-points, 2,166-point k-mesh for the density and further k-points of its own for the field's response): 2.2 min on 16 vCPUs (AMD EPYC).", "phono3py and FourPhonon, phonon Boltzmann transport with three-phonon scattering and randomly sampled four-phonon processes, after a fit of force constants to given forces (8 atoms, 1,275 three-phonon q-points): 4.7 min on 16 vCPUs (AMD EPYC).", "Together these used 46 vCPU-hours."]}}